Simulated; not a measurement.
{"formula": "NaMg2VF8", "space_group": "Cmmm", "property": "band gap", "method": {"name": "HSE06, without phonons or spin–orbit coupling", "program": "dft", "known_error": "In our tests on 44 magnetic insulators of 3d metals, HSE06 missed the measured gap, mostly an edge of absorption, by 0.7 eV on average, and was usually too wide."}, "notes": ["The least direct gap is taken within one spin.", "Excitations within a partly filled d shell can absorb light far below this gap.", "Coordinates of k are in the reciprocal axes of the conventional cell.", "The remaining notes are on the crystal's structure and ground state.", "r²SCAN+U can choose the wrong magnetic order, or give one to a crystal that really has none."], "caution": "The crystal's structure or ground state is in some doubt; see the notes after the results.", "structure": {"cell": {"a": 6.656, "b": 6.729, "c": 6.264}, "sites": [["Na", "2a", 0, 0, 0], ["Mg", "4l", 0, 0.5, 0.2457], ["V", "2d", 0, 0, 0.5], ["F", "4i", 0, 0.3185, 0], ["F", "4j", 0, 0.3023, 0.5], ["F", "8o", 0.2023, 0, 0.283]], "relaxed_in": "r²SCAN+U (U = 1 eV on V)", "starting_structure": "a calculated one from the Alexandria database"}, "values": {"band_gap_eV": 3.6, "gap_type": "indirect", "valence_top_at": "zone-boundary point k = (0, 1, 0.5)", "conduction_bottom_at": "Γ", "least_direct_gap_eV": 3.63, "least_direct_gap_at": "zone-boundary point k = (0, 1, 0)", "sizes_of_the_largest_moments_within_atomic_spheres_μB": {"V": 1.54}}, "ground_state": {"method": "r²SCAN+U", "program": "dft", "energy_above_hull_meV_per_atom": 31, "band_gap_eV": 1.83, "magnetic_order": "ferromagnetic", "kind_of_order_is_decided_in_this_method": false}, "notes_on_the_results": {"notes": ["Both edges belong to the majority spin.", "The remaining notes are on the crystal's structure and ground state.", "The magnetic order is undecided, since the lowest states are too close to rank with confidence."]}, "run_times": {"this_property": ["HSE06 single point with band energies (12 atoms, 64 k-points, bands at 1 k-point, spin-polarised): 18 s on 16 vCPUs (Intel Xeon)."]}}